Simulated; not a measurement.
{"formula": "LiSb3O8", "space_group": "P2_1/c", "property": "spin–orbit splittings at the band edges", "method": {"name": "r²SCAN with spin–orbit coupling", "program": "dft", "known_error": "In our tests on 11 semiconductors with no atom heavier than tellurium, r²SCAN's split-off energies were typically 5% under the measured ones (in Carrier and Wei, arXiv:cond-mat/0403409), while its gaps are usually too narrow, and its spin splittings have had only one test against measurement (Sakano et al., arXiv:1205.3005)."}, "notes": ["The bands, and so the gap, were made self-consistent with spin–orbit coupling, with no atom moved.", "The crystal has an inversion, which with time reversal keeps every level twofold, so no band's spins are split.", "The remaining notes are on the crystal's structure and ground state.", "The gap in r²SCAN is typically 20 to 30% too narrow, by our tests."], "values": {"r²SCAN_gap_without_the_coupling_eV": 1.97, "r²SCAN_gap_with_the_coupling_eV": 1.97, "valence_top_at": "Γ", "conduction_bottom_at": "Γ", "valence_spin_splitting_meV": 0, "valence_spin_splitting_coefficient_α_eV_Å": 0, "conduction_spin_splitting_meV": 0, "conduction_spin_splitting_coefficient_α_eV_Å": 0}, "structure": {"cell": {"a": 5.624, "b": 4.721, "c": 10.3, "beta": 96.45}, "sites": [["Li", "2a", 0, 0, 0], ["Sb", "2d", 0.5, 0, 0.5], ["Sb", "4e", 0.2367, 0.0211, 0.7513], ["O", "4e", 0.0139, 0.1903, 0.1764], ["O", "4e", 0.2352, 0.6687, 0.0815], ["O", "4e", 0.2825, 0.2063, 0.9205], ["O", "4e", 0.4785, 0.7176, 0.8259]], "relaxed_in": "r²SCAN", "starting_structure": "a measured one from the Crystallography Open Database"}, "ground_state": {"method": "r²SCAN", "program": "dft", "energy_above_hull_meV_per_atom": 0, "magnetic_order": "none"}, "notes_on_the_results": {"notes": ["Without the coupling, neither edge is a threefold level that lies clear of the other bands, so no split-off energy is given."]}, "run_times": {"this_property": ["r²SCAN+SOC single point with band energies (24 atoms, 36 k-points, with a search for the band edges over many further k-points): 20 s on 16 vCPUs (AMD EPYC)."]}}